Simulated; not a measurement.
{"formula": "Be2SnSiAs4", "space_group": "I-4", "property": "lattice thermal conductivity", "of": {"temperature_K": 300}, "method": {"name": "the phonons' Boltzmann equation with three-phonon, four-phonon and isotope scattering, and wave-like tunnelling between branches, on forces from r²SCAN", "program": "The DFT code, phono3py 4.13 and FourPhonon 1.3, with our own scripts for the force constants", "known_error": "In our test of r²SCAN near 300 K on 44 crystals that are bonded in three dimensions, it lay typically 13% above single crystals' measured values and 50% above polycrystals', and one in ten was off by a factor of 2."}, "notes": ["Sn and Si are ordered here on sites with like surroundings, over which a real sample may mix them at random. The conductivity is the ordered model's. Scattering by disorder is left out, so the disordered alloy's may be several times lower, above all where it mixes unlike masses.", "The conductivity is a mean over directions, for the perfect lattice as it is at 0 K, whether or not that survives to this temperature.", "The force constants were fitted to the forces in 178 randomly displaced supercells, with Born charges found by perturbation theory with r²SCAN.", "The strongest bonds set the cubic forces' share, which says little of a loosely held atom.", "The carriers' medians are weighted by the heat that each mode carries, and that of the free path needn't be the product of the other two. These medians follow whichever modes still carry the heat, so more scattering can raise them.", "Branches are counted from the lowest at each wavevector.", "The phonons' mesh has 1,210 wavevectors, and a listed mode's share of the heat is that of all its equivalent wavevectors together. The modes nearest Γ also stand for the longer waves that the mesh misses, so their shares, and those of the lowest frequencies, depend on the mesh.", "The grains' walls are taken to scatter every phonon. The values by axis within one grain have the bulk crystal's tunnelling.", "Wavevectors q are in the reciprocal axes of the conventional cell.", "The values leave out spin–orbit coupling.", "The remaining notes are on the crystal's structure and ground state.", "With spin–orbit coupling a gap in r²SCAN is usually too narrow, so it needn't be nearer the real one than the gap without."], "values": {"conductivity_W_per_m_K": 35, "conductivity_by_axis_W_per_m_K": {"a": 37, "b": 37, "c": 30}, "isotopically_pure_conductivity_W_per_m_K": 37, "conductivity_in_100_nm_grains_W_per_m_K": 11, "conductivity_by_axis_within_one_100_nm_grain_W_per_m_K": {"a": 12, "b": 12, "c": 8.9}, "frequency_below_which_heat_is_carried_in_100_nm_grains_cm-1": {"50%": 83, "90%": 169}, "percent_of_heat_by_the_lowest_three_branches_in_100_nm_grains": 54, "lattice_thermal_diffusivity_mm2_per_s": 20, "isochoric_heat_capacity_MJ_per_m3_K": 1.71, "heat_carriers": {"median_free_path_nm": 330, "median_speed_km_per_s": 2.7, "median_lifetime_ps": 110, "percent_of_heat_capacity_that_carries_half_the_heat": 1.0}, "frequency_below_which_heat_is_carried_cm-1": {"50%": 56, "90%": 130}, "percent_of_heat_by_frequency_cm-1": {"0 to 20": 2, "20 to 40": 30, "40 to 60": 25, "60 to 80": 22, "80 to 100": 5, "100 to 120": 5, "120 to 140": 5, "140 to 160": 3, "over 160": 4}, "percent_of_heat_by_branch": {"1": 35, "2": 23, "3": 24, "4": 3, "5": 3, "6": 2, "7 to 24": 11}, "modes_that_carry_the_most_heat": [{"branch": 1, "at": "q = (1/11, 0, 1/5)", "equivalent_wavevectors": 8, "frequency_cm-1": 23, "speed_km_per_s": 2.8, "lifetime_ps": 1100, "percent_of_heat": 6.6}, {"branch": 3, "at": "q = (1/11, 0, 0)", "equivalent_wavevectors": 4, "frequency_cm-1": 29, "speed_km_per_s": 5.1, "lifetime_ps": 560, "percent_of_heat": 6.2}, {"branch": 1, "at": "q = (1/11, 1/11, 0)", "equivalent_wavevectors": 4, "frequency_cm-1": 22, "speed_km_per_s": 2.7, "lifetime_ps": 1600, "percent_of_heat": 4.6}, {"branch": 3, "at": "q = (0, 0, 1/5)", "equivalent_wavevectors": 2, "frequency_cm-1": 31, "speed_km_per_s": 5.0, "lifetime_ps": 370, "percent_of_heat": 2.3}, {"branch": 2, "at": "q = (1/11, 0, 0)", "equivalent_wavevectors": 4, "frequency_cm-1": 20, "speed_km_per_s": 3.5, "lifetime_ps": 390, "percent_of_heat": 2.1}, {"branch": 3, "at": "q = (1/11, 1/11, 1/5)", "equivalent_wavevectors": 8, "frequency_cm-1": 56, "speed_km_per_s": 5.3, "lifetime_ps": 100, "percent_of_heat": 2.0}, {"branch": 3, "at": "q = (1/11, 0, 1/5)", "equivalent_wavevectors": 8, "frequency_cm-1": 45, "speed_km_per_s": 5.2, "lifetime_ps": 84, "percent_of_heat": 1.7}, {"branch": 1, "at": "q = (1/11, 0, 0)", "equivalent_wavevectors": 4, "frequency_cm-1": 20, "speed_km_per_s": 3.6, "lifetime_ps": 300, "percent_of_heat": 1.6}], "heat_capacity_weighted_anharmonic_linewidth_percent_of_frequency": 0.34, "cubic_forces_at_classical_thermal_displacements_percent_of_harmonic": 15, "four_phonon_percent_of_heat_carrying_phonons_scattering": 6, "tunnelling_percent_of_conductivity": 0}, "structure": {"cell": {"a": 5.475, "c": 10.974}, "sites": [["Be", "2a", 0, 0, 0], ["Be", "2c", 0, 0.5, 0.25], ["Sn", "2b", 0, 0, 0.5], ["Si", "2d", 0, 0.5, 0.75], ["As", "8g", 0.2164, 0.23, 0.1322]], "relaxed_in": "r²SCAN", "starting_structure": "a calculated one from the Open Quantum Materials Database"}, "ground_state": {"method": "r²SCAN", "program": "dft", "energy_above_hull_meV_per_atom": 14, "magnetic_order": "none"}, "notes_on_the_results": {"notes": ["The conductivity would be 7% higher without four-phonon scattering, and 1% lower in the relaxation-time approximation.", "Our own correction for the longest sound waves, which phono3py's mesh samples poorly, gives 12% of the conductivity.", "By the fitted force constants, the lowest optical mode at Γ is 100 cm⁻¹, moving the atoms mostly perpendicular to c, with 60% of its kinetic energy on As and 31% on Sn; and the lowest mode of the waves that double the cell, at q = (1/2, 1/2, 0), is 69 cm⁻¹, moving the atoms mostly perpendicular to c, with 52% of its kinetic energy on Sn and 45% on As.", "A separate calculation of its harmonic spectrum, by frozen waves, found no imaginary mode at its own wavevectors.", "The remaining notes are on the crystal's structure and ground state.", "At its size, the gap in r²SCAN is typically 20 to 40% too narrow, by our tests, and can be under half the real one."]}, "run_times": {"this_property": ["Drawing of randomly displaced supercells: 1 s on 4 vCPUs (AMD EPYC).", "r²SCAN single point, 78 runs: from 7 s (40 atoms, 9 k-points) to 23 s (40 atoms, 24 k-points) on 16 vCPUs, summing to 16 min.", "r²SCAN single point, 104 runs: from 16 s (24 atoms, 9 k-points) to 33 s (32 atoms, 12 k-points) on 4 vCPUs (AMD EPYC), summing to 40 min.", "r²SCAN DFPT permittivity and Born charges with their ground state (8 atoms, 128 k-points, 432-point k-mesh for the density and further k-points of its own for the field's response): 50 s on 16 vCPUs (AMD EPYC).", "phono3py and FourPhonon, phonon Boltzmann transport with three-phonon scattering and randomly sampled four-phonon processes, after a fit of force constants to given forces (8 atoms, 1,210 three-phonon q-points): 4.6 min on 16 vCPUs (AMD EPYC).", "Together these used 8.3 vCPU-hours."]}}